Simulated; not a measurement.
{"material": "amorphous SiO₂/largely crystalline HfO₂ with an oxide layer of 50% Rb and 50% Ta", "family": "dipole layers between amorphous silica and largely crystalline hafnia", "design": {"dopant": "Rb", "codopant": "Ta", "share": 50}, "added_cations_1e14_per_cm2": {"Rb": 3.63, "Ta": 3.63}, "method": "Learned potentials made this structure. NEP89 quenched the two films, and PET-MAD relaxed them, and then, with every mass set to 25 u, melted the middle of the stack at 5000 K, held it at 3200 K for 4.5 ps, cooled it to 1400 K in 9 ps and then to 100 K, and relaxed it. r²SCAN at 500 eV (PAW, Γ point, dipole correction) then relaxed it for up to 12 steps, towards 0.12 eV/Å. Atoms tagged 0 stayed where the potentials put them, and those tagged 2 moved as one body. The undoped stacks' and crystalline oxides' values were calculated beforehand in the DFT code, with the same PAW files. A threshold shift is the vacuum step of a blank, which is the same stack with a layer of HfO₂, less this stack's.", "check_against_measurements": "This method missed its check: for six elements, differences between mean shifts were 0.32 V off, where 0.25 was allowed and predicting no change gives 0.44. That supports a large change's direction, and not its size. The other quantities are unchecked. No measured shift was compared for Rb.", "limits": "There is no silicon channel, gate metal or fixed charge, and the layer was put at the interface by hand. The potentials have no explicit long-range electrostatics. PET-MAD's energies favour large dipoles more than r²SCAN's do, so it probably exaggerates differences between layers. The slab's free faces can set its gap. The melt's height is fixed by an assumed volume for each oxide, which the added thickness mostly repeats.", "note": "This is one small glass. Its step scatters from glass to glass by 0.6 to 1.2 V, depending on the layer, so only the mean of many is a prediction. A state's shares are as the DFT code divides it among the atoms, and another division would give other shares.", "zero_of_the_shifts": "The blank only adds HfO₂ to HfO₂, which should shift nothing, yet its vacuum step lies 0.26 ± 0.05 V from that of the stack with no layer, for an unknown cause. So the zero of these shifts is unsure by about that much, and those from the blank were mostly more negative than the measured ones.", "threshold_shift_of_all_cells_V": {"mean": -1.18, "standard_error": 0.084, "cells": 128, "mean_from_the_stack_with_no_layer": -0.916}, "r2SCAN": {"vacuum_step_hafnia_less_silica_eV": 0.377, "slab_gap_eV": 3.456, "highest_filled_state_shares": {"O": 0.95, "Si": 0.0, "Hf": 0.05, "Ta": 0.0, "Rb": 0.0}, "lowest_empty_state_shares": {"O": 0.63, "Si": 0.26, "Hf": 0.0, "Ta": 0.06, "Rb": 0.04}, "threshold_shift_V": -2.021, "largest_force_left_eV_per_angstrom": 0.236, "dopants": {"Rb": {"effective_coordination_number": 6.18, "oxygen_bond_angstrom": 3.004, "share_of_its_oxygens_on_Si": 0.43, "share_of_its_oxygens_on_Hf": 0.52}, "Ta": {"effective_coordination_number": 4.7, "oxygen_bond_angstrom": 1.906, "share_of_its_oxygens_on_Si": 0.26, "share_of_its_oxygens_on_Hf": 0.58}}, "Si_O_Si_bridges": 44, "oxygens_on_one_Si": 8, "O_O_bonds": 0}, "structure_from_the_learned_potentials": {"cell_angstrom": [10.5, 10.5, 30.0], "elements": "O O O O O O Si Si Si O O O Si O Si Si Si Si O O O O O Si O O O Si O O Si O O O Si O O O Si O O Si O O O O O Si Si O Si O O O O O Si O O Si O Si O Si Si Si O O Si O O O O Hf Hf O Hf Hf O O Hf O O O Hf O O O O O O O Hf O Hf O O O O O Hf Hf O O O Hf Hf Hf O Hf O Hf O O O Hf O Hf O O O O O Hf O O O O O Hf O O Hf O Hf O O O Hf O O Hf Hf O Ta O O O O O O Ta Rb Rb Rb O O O O Ta Ta O Rb O", "tags": "11001100000011010001100001110101101101101100000100001011100001010101011112222112122221212122212121222122211211112112121221211112221211111111221211111111111111111111", "positions_angstrom": [[10.045, 5.864, 12.813], [5.699, 2.911, 14.54], [2.245, 6.961, 6.163], [9.739, 0.756, 5.377], [2.657, 2.569, 11.347], [7.783, 10.015, 9.883], [4.377, 3.445, 6.945], [8.325, 4.834, 6.725], [2.793, 5.748, 7.092], [3.972, 4.904, 6.312], [1.731, 2.239, 9.015], [9.006, 8.667, 5.704], [3.028, 8.745, 14.148], [3.411, 9.988, 15.096], [6.05, 4.673, 8.953], [9.278, 0.025, 10.466], [5.438, 9.182, 6.781], [8.047, 7.608, 6.502], [8.058, 1.578, 7.148], [9.355, 6.08, 10.283], [3.698, 7.692, 10.661], [2.16, 9.079, 7.914], [0.265, 2.458, 6.953], [9.608, 6.411, 8.736], [4.755, 3.789, 8.505], [7.035, 3.663, 9.825], [2.987, 4.883, 10.322], [2.674, 1.26, 12.244], [3.973, 8.956, 6.106], [10.06, 10.28, 14.582], [6.451, 1.424, 7.025], [9.076, 1.654, 10.287], [3.512, 4.334, 14.497], [10.213, 9.863, 7.584], [0.367, 10.161, 13.178], [0.584, 4.165, 10.706], [1.187, 9.284, 5.506], [5.459, 5.893, 9.852], [4.05, 2.835, 14.532], [9.506, 5.06, 7.838], [9.587, 10.117, 12.074], [9.922, 5.049, 11.497], [5.422, 9.258, 8.424], [1.712, 4.614, 7.564], [3.032, 2.526, 6.831], [6.487, 8.022, 6.375], [5.645, 2.652, 6.313], [3.822, 6.23, 9.898], [9.346, 2.083, 6.287], [3.34, 6.514, 8.404], [2.411, 8.58, 6.378], [6.914, 4.845, 7.572], [3.086, 7.384, 15.007], [8.411, 7.38, 8.11], [1.508, 9.0, 13.449], [1.197, 1.028, 12.891], [1.987, 3.52, 10.267], [0.404, 7.352, 8.507], [8.251, 6.157, 5.788], [1.647, 2.975, 7.586], [6.047, 0.08, 6.222], [4.056, 9.132, 11.396], [5.942, 1.275, 8.558], [7.998, 2.81, 10.817], [10.173, 9.781, 5.963], [6.181, 10.303, 9.429], [8.738, 3.546, 5.804], [5.424, 9.858, 10.828], [0.667, 8.96, 8.528], [7.057, 1.973, 11.888], [3.015, 10.4, 11.4], [8.756, 3.903, 11.7], [7.219, 9.218, 19.058], [1.964, 4.402, 23.091], [8.961, 4.396, 23.097], [0.212, 0.26, 22.799], [0.218, 6.985, 24.192], [5.451, 5.392, 19.047], [1.93, 6.84, 20.668], [7.215, 5.511, 22.812], [0.217, 2.722, 20.471], [7.215, 0.262, 22.806], [5.467, 5.842, 24.623], [0.197, 2.982, 22.608], [3.714, 1.732, 24.192], [7.213, 1.264, 18.984], [1.962, 0.592, 24.609], [1.938, 4.133, 20.905], [5.461, 3.03, 24.576], [2.017, 1.612, 20.666], [1.972, 8.285, 24.555], [3.731, 8.234, 22.604], [0.209, 1.734, 24.191], [0.085, 6.546, 18.957], [3.722, 6.987, 24.192], [4.168, 8.692, 12.953], [8.968, 8.283, 24.569], [3.755, 1.719, 13.371], [1.968, 5.846, 24.615], [1.956, 3.032, 24.558], [5.468, 9.647, 23.088], [0.194, 7.944, 20.514], [8.964, 0.587, 24.617], [3.717, 0.262, 22.797], [5.472, 8.284, 24.567], [7.166, 2.724, 20.448], [8.956, 0.154, 19.286], [5.467, 4.396, 23.1], [1.917, 9.336, 20.985], [1.945, 5.373, 19.169], [0.183, 1.302, 18.966], [3.717, 2.772, 20.437], [5.459, 0.587, 24.615], [3.692, 1.319, 18.641], [2.003, 5.39, 17.074], [7.212, 1.733, 24.199], [3.701, 4.087, 18.96], [8.963, 9.646, 23.09], [0.104, 4.054, 18.949], [8.97, 5.84, 24.621], [3.722, 2.983, 22.611], [3.698, 9.378, 19.133], [3.719, 5.509, 22.807], [1.881, 0.073, 19.32], [5.542, 6.884, 20.624], [5.584, 9.336, 20.956], [8.868, 6.878, 20.849], [8.955, 3.03, 24.575], [7.21, 2.98, 22.614], [1.966, 9.651, 23.084], [8.887, 9.368, 20.951], [0.214, 5.508, 22.806], [3.697, 7.934, 20.485], [1.948, 10.417, 17.252], [8.935, 5.365, 19.428], [8.957, 4.147, 21.0], [5.38, 1.592, 20.637], [7.301, 6.604, 18.958], [3.56, 5.687, 15.997], [5.47, 4.141, 20.881], [0.212, 8.233, 22.606], [7.22, 6.987, 24.198], [5.53, 0.072, 19.243], [7.221, 8.232, 22.609], [7.2, 7.946, 20.46], [8.528, 2.513, 14.5], [3.518, 2.195, 15.919], [6.991, 0.102, 14.414], [5.226, 5.494, 16.982], [8.359, 8.105, 15.476], [0.18, 9.301, 19.062], [8.449, 9.876, 15.502], [7.713, 7.681, 12.005], [0.666, 7.972, 16.615], [0.435, 2.449, 16.465], [0.101, 9.693, 9.904], [8.95, 1.644, 20.739], [8.839, 10.495, 17.153], [7.282, 4.098, 18.943], [7.059, 1.87, 13.783], [3.655, 0.489, 16.755], [3.694, 6.586, 18.941], [8.262, 5.354, 15.174], [5.363, 10.389, 17.156]]}, "structure_after_r2SCAN": {"cell_angstrom": [10.5, 10.5, 30.0], "elements": "O O O O O O Si Si Si O O O Si O Si Si Si Si O O O O O Si O O O Si O O Si O O O Si O O O Si O O Si O O O O O Si Si O Si O O O O O Si O O Si O Si O Si Si Si O O Si O O O O Hf Hf O Hf Hf O O Hf O O O Hf O O O O O O O Hf O Hf O O O O O Hf Hf O O O Hf Hf Hf O Hf O Hf O O O Hf O Hf O O O O O Hf O O O O O Hf O O Hf O Hf O O O Hf O O Hf Hf O Ta O O O O O O Ta Rb Rb Rb O O O O Ta Ta O Rb O", "tags": "11001100000011010001100001110101101101101100000100001011100001010101011112222112122221212122212121222122211211112112121221211112221211111111221211111111111111111111", "positions_angstrom": [[10.239, 5.831, 12.734], [5.408, 2.807, 14.588], [2.245, 6.961, 6.163], [9.739, 0.756, 5.377], [2.472, 2.483, 11.409], [7.718, 9.99, 9.833], [4.377, 3.445, 6.945], [8.325, 4.834, 6.725], [2.793, 5.748, 7.092], [3.972, 4.904, 6.312], [1.731, 2.239, 9.015], [9.006, 8.667, 5.704], [2.681, 8.479, 13.978], [2.867, 9.795, 14.862], [6.05, 4.673, 8.953], [9.193, -0.015, 10.437], [5.438, 9.182, 6.781], [8.047, 7.608, 6.502], [8.058, 1.578, 7.148], [9.337, 6.061, 10.265], [3.648, 7.643, 10.612], [2.16, 9.079, 7.914], [0.265, 2.458, 6.953], [9.608, 6.411, 8.736], [4.755, 3.789, 8.505], [7.048, 3.69, 9.815], [2.99, 4.807, 10.319], [2.513, 1.113, 12.228], [3.973, 8.956, 6.106], [9.835, 10.007, 14.492], [6.451, 1.424, 7.025], [9.003, 1.621, 10.31], [3.087, 4.058, 14.401], [10.213, 9.863, 7.584], [0.174, 9.96, 13.099], [0.541, 4.14, 10.563], [1.187, 9.284, 5.506], [5.438, 5.875, 9.853], [3.768, 2.621, 14.542], [9.506, 5.06, 7.838], [9.403, 9.994, 12.007], [9.959, 5.018, 11.453], [5.422, 9.258, 8.424], [1.712, 4.614, 7.564], [3.032, 2.526, 6.831], [6.487, 8.022, 6.375], [5.645, 2.652, 6.313], [3.797, 6.179, 9.899], [9.346, 2.083, 6.287], [3.34, 6.514, 8.404], [2.411, 8.58, 6.378], [6.914, 4.845, 7.572], [2.698, 7.126, 14.852], [8.411, 7.38, 8.11], [1.226, 8.713, 13.16], [1.04, 0.822, 12.864], [1.958, 3.465, 10.279], [0.404, 7.352, 8.507], [8.251, 6.157, 5.788], [1.647, 2.975, 7.586], [6.047, 0.08, 6.222], [3.966, 9.068, 11.38], [5.942, 1.275, 8.558], [7.963, 2.814, 10.842], [10.173, 9.781, 5.963], [6.128, 10.298, 9.451], [8.738, 3.546, 5.804], [5.338, 9.834, 10.833], [0.667, 8.96, 8.528], [6.915, 2.037, 11.842], [2.901, 10.31, 11.32], [8.77, 3.896, 11.694], [6.539, 8.674, 18.837], [1.258, 3.794, 22.863], [8.255, 3.788, 22.869], [-0.494, -0.347, 22.571], [-0.489, 6.378, 23.964], [4.749, 4.836, 18.891], [1.24, 6.264, 20.416], [6.509, 4.904, 22.584], [-0.467, 2.156, 20.251], [6.509, -0.346, 22.578], [4.76, 5.234, 24.395], [-0.51, 2.375, 22.38], [3.007, 1.125, 23.964], [6.527, 0.724, 18.756], [1.256, -0.015, 24.381], [1.236, 3.551, 20.671], [4.755, 2.422, 24.348], [1.324, 1.033, 20.446], [1.266, 7.678, 24.327], [3.025, 7.627, 22.376], [-0.498, 1.126, 23.963], [-0.634, 6.022, 18.712], [3.016, 6.38, 23.963], [3.956, 8.539, 12.912], [8.262, 7.675, 24.341], [3.638, 1.512, 13.329], [1.262, 5.238, 24.387], [1.249, 2.425, 24.33], [4.761, 9.04, 22.859], [-0.502, 7.393, 20.279], [8.258, -0.02, 24.389], [3.01, -0.346, 22.569], [4.766, 7.676, 24.339], [6.484, 2.157, 20.23], [8.273, -0.391, 19.062], [4.761, 3.789, 22.872], [1.208, 8.748, 20.737], [1.241, 4.828, 18.942], [-0.506, 0.776, 18.724], [3.026, 2.205, 20.23], [4.752, -0.02, 24.387], [3.063, 0.852, 18.482], [1.338, 4.91, 16.834], [6.505, 1.126, 23.971], [3.002, 3.58, 18.769], [8.257, 9.039, 22.862], [-0.568, 3.53, 18.741], [8.264, 5.232, 24.393], [3.015, 2.376, 22.383], [3.01, 8.878, 18.939], [3.013, 4.902, 22.579], [1.176, -0.473, 19.082], [4.84, 6.306, 20.396], [4.892, 8.737, 20.724], [8.172, 6.293, 20.65], [8.248, 2.423, 24.347], [6.503, 2.373, 22.386], [1.259, 9.044, 22.856], [8.197, 8.772, 20.703], [-0.493, 4.901, 22.578], [2.993, 7.39, 20.245], [1.358, 9.989, 17.017], [8.251, 4.813, 19.242], [8.258, 3.545, 20.766], [4.708, 1.018, 20.465], [6.631, 6.068, 18.721], [2.953, 5.392, 15.909], [4.78, 3.56, 20.652], [-0.495, 7.625, 22.378], [6.513, 6.38, 23.97], [4.86, -0.481, 19.066], [6.515, 7.624, 22.381], [6.517, 7.387, 20.235], [8.192, 2.342, 14.498], [3.176, 1.91, 15.86], [6.678, -0.057, 14.126], [4.612, 4.988, 16.814], [7.884, 7.848, 14.978], [-0.501, 8.764, 18.816], [8.084, 9.606, 15.179], [7.712, 7.379, 12.128], [0.034, 7.475, 16.324], [-0.006, 2.211, 16.247], [0.061, 9.7, 9.886], [8.264, 1.052, 20.518], [8.211, 10.012, 16.914], [6.591, 3.566, 18.725], [6.736, 1.778, 13.72], [3.073, 0.138, 16.602], [3.004, 6.097, 18.636], [7.081, 5.145, 15.766], [4.689, 9.854, 16.982]]}, "run_times": ["melt and quench of 2 cells with the learned potential PET-MAD, 64 runs (164 atoms): 2,657 to 6,683 s each on 4 vCPUs (AMD EPYC, Intel Xeon).", "r²SCAN relaxation, 128 runs (164 atoms): 102 to 1,099 s each on 16 vCPUs (AMD EPYC, Intel Xeon).", "HSE06 single point, 4 runs (164 atoms): 450 to 1,037 s each on 16 vCPUs (AMD EPYC, Intel Xeon)."]}